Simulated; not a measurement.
{"formula": "LaNb7O19", "space_group": "P321", "property": "surface energy and band edges", "of": {"face": "(0 1 -1 1)", "terminations": ["3 O, with NbO2 at 0.29 Å beneath it as cut", "O, with LaO2 at 0.20 Å beneath it as cut"]}, "method": {"name": "r²SCAN on a slab, with HSE06 for the band edges that are marked so", "program": "dft", "known_error": "We haven't tested such a face's values against measurement."}, "notes": ["The cut parts a slightly buckled plane of atoms, and a face that ends in the whole plane can have very different values.", "The cut breaks 13.1 Nb–O (1.85 to 2.49 Å) and 3.8 La–O (2.45 to 2.64 Å) bonds per nm², for the two new faces together.", "The slab's two sides differ, so its energy and stress are their means, and any pair of numbers is in the order of the terminations.", "The slab is bare and stoichiometric. A learned potential (PET-OMat) chose its cut and starting positions, from which r²SCAN relaxed it, with its middle held. A reconstruction may have been missed.", "The remaining notes are on the crystal's structure and ground state.", "The gap in r²SCAN is typically 20 to 30% too narrow, by our tests."], "caution": "Some of these results are doubtful; see the notes after them.", "structure": {"cell": {"a": 6.255, "c": 20.11}, "sites": [["La", "2d", "1/3", "2/3", 0.1537], ["Nb", "2d", "1/3", "2/3", 0.8414], ["Nb", "3e", 0.6448, 0, 0], ["Nb", "3f", 0.359, 0, 0.5], ["Nb", "6g", 0.0004, 0.359, 0.3124], ["O", "2d", "1/3", "2/3", 0.0226], ["O", "2d", "1/3", "2/3", 0.2854], ["O", "2d", "1/3", "2/3", 0.511], ["O", "2d", "1/3", "2/3", 0.6821], ["O", "3e", 0.2429, 0, 0], ["O", "3f", 0.757, 0, 0.5], ["O", "6g", -0.0002, 0.7546, 0.6927], ["O", "6g", 0.0347, 0.4133, 0.4032], ["O", "6g", 0.0537, 0.4287, 0.7907], ["O", "6g", 0.0575, 0.6206, 0.9058]], "relaxed_in": "r²SCAN", "starting_structure": "a measured one from the Crystallography Open Database", "slab": {"atoms": 162, "thickness_A": 15.7, "surface_cell": {"a": 6.25, "b": 21.06, "gamma": 98.5}}}, "values": {"mean_surface_energy_J_per_m2": 1.07, "ionisation_energy_eV": null, "electron_affinity_eV": null, "mean_tensile_surface_stress_averaged_over_directions_N_per_m": 0.6, "outer_atoms_move_out_from_slab_middle_A": [{"O": {"least": 0.04, "greatest": 0.93}}, {"O": 0.14}]}, "ground_state": {"method": "r²SCAN", "program": "dft", "energy_above_hull_meV_per_atom": 0, "magnetic_order": "none"}, "notes_on_the_results": {"notes": ["Once relaxed, the slab seems to have an electric field inside, which tilts its levels from one face to the other. So its levels are unreliable, and aren't given as values.", "Relaxing forms new Nb–O bonds of 1.90 Å in place of severed ones.", "It moves O atoms by up to 2.1 Å, so the values are of a face that has rearranged, and may no longer end as it was cut.", "Another cut of this face, which the learned potential puts about as low or lower, wasn't calculated to the end or failed a check."]}, "run_times": {"this_property": ["The learned potential PET-OMat, first guess at the structure, which DFT may not use (54 atoms): 17 s on 4 vCPUs (AMD EPYC).", "The learned potential PET-OMat, screening and relaxations of candidate slabs, 4 runs: from 5.2 min (at most 128 atoms, 1 face) to 16 min (at most 200 atoms, 4 faces) on 16 vCPUs (AMD EPYC), summing to 37 min.", "r²SCAN single point, 18 runs: from 26 s (108 atoms, 2 k-points, cell with vacuum) to 11 min (162 atoms, 27 k-points, cell with vacuum) on 16 vCPUs (AMD EPYC), summing to 58 min.", "r²SCAN single point, 3 runs (54 atoms, 20 k-points): 61 to 86 s each on 4 vCPUs (AMD EPYC), summing to 3.9 min.", "r²SCAN relaxation in a fixed cell, 6 runs (3 k-points, cell with vacuum): from 81 s (108 atoms, 9 steps) to 4.8 min (162 atoms, 11 steps) on 16 vCPUs (AMD EPYC), summing to 15 min.", "r²SCAN single point with band energies, 4 runs: from 19 s (54 atoms, 36 k-points, bands at 1 k-point) to 3.5 min (162 atoms, 4 k-points, bands at 11 k-points, cell with vacuum) on 16 vCPUs (AMD EPYC), summing to 10 min.", "r²SCAN single point with band energies (54 atoms, 16 k-points, bands at 1 k-point): 26 s on 4 vCPUs (AMD EPYC).", "HSE06 single point with band energies (54 atoms, 36 k-points, bands at 1 k-point): 2.2 min on 32 vCPUs (AMD EPYC).", "HSE06 single point, 2 runs (108 atoms, 2 k-points, cell with vacuum): 59 to 63 min each on 16 vCPUs (AMD EPYC).", "HSE06 single point (108 atoms, 2 k-points, cell with vacuum): 33 min on 32 vCPUs (AMD EPYC).", "Together these used 84 vCPU-hours.", "These runs were for 5 cuts of its faces together."]}}